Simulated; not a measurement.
{"material": "I4₁/amd YSi₂(001) on P4/mmm MnIr(112)", "family": "joints between two conductors", "design": {"substrate": "MnIr", "film": "YSi2", "fit": 1}, "method": "One abrupt interface between two stoichiometric slabs in vacuum, at 0 K, with the film strained to the substrate. Indices are on the axes of each space group's standard setting. Each crystal was relaxed beforehand in r²SCAN+rVV10 in VASP. The learned potential PET-MAD ranked its faces and endings, and with D3 chose the arrangement, and but for magnetic metals and some other magnets set the film's thinning and inner displacements and each slab's far face, which DFT holds as they are. r²SCAN+rVV10 in our DFT code (PAW, 480 eV, dipole correction) relaxed up to 6 Å on each side of the interface, and the same atoms of each slab alone, for up to three pairs of endings. The values are those of the pair with the highest work of separation less the cost of its two cuts, which is the potential's less what the bare slabs gain in DFT.", "check_against_measurements": {"summary": "The works were compared with published values for 30 pairs. The 6 pairs of solid elements, whose values rest on estimated surface energies, were 0.27 J/m² off (root mean square), but the 24 of a metal on a carbide, nitride or boride, mostly measured as liquid drops and then raised by 28% (the median by which the solid metals' calculated surface energies exceed their liquids' measured surface tensions), were 1.3 J/m² too high on average, and their differences hardly beat predicting none (1.15 against 1.26 J/m²). The work functions of 41 faces, nearly all of elements, were 0.31 eV off, and 0.11 eV too low on average. Works between other compounds, and the distance, are unchecked. About a fifth of the library was added after this comparison: most of its magnets, ordered alloys and semimetals, every crystal of over 24 atoms, and those with Pr, Nd or a noble gas.", "properties": {"work of separation": {"bar": "missed, with an error in a change of 1.18 J/m², against a bar of 0.45 and 1.44 for predicting no change", "least_change_taken_as_resolved": "1.45 J/m²"}, "contact potential": {"bar": "missed, with an error in a change of 0.41 eV, against a bar of 0.30 and 0.82 for predicting no change", "least_change_taken_as_resolved": "0.45 eV"}}}, "warnings": ["r²SCAN often makes a magnetic metal's moments too large, as it may MnIr's.", "Nothing tests how far the two crystals would react in time, or whether this interface could be grown. Other faces, endings or oxygen contents can give very different values."], "caution": "Some of these results are doubtful; see the notes after them.", "substrate": {"formula": "MnIr", "space_group": "P4/mmm", "lattice_lengths_A": [2.728, 2.728, 3.598], "face": "(112)", "cells_in_the_ending": 1, "outer_planes_before_relaxing": "MnIr, MnIr at 1.3 Å, MnIr at 2.6 Å", "on_the_relaxed_bare_face": "each element's outermost atom lies at a depth of 0.0 Å for Mn and 0.2 Å for Ir", "bare_work_function_eV": 4.33}, "film": {"formula": "YSi2", "space_group": "I4_1/amd", "lattice_lengths_A": [3.953, 3.953, 14.593], "face": "(001)", "cells_in_the_ending": 1, "outer_planes_before_relaxing": "Si, Y at 1.2 Å, Si at 2.4 Å", "on_the_relaxed_bare_face": "each element's outermost atom lies at a depth of 0.0 Å for Si and 1.1 Å for Y", "note": "The lattice lengths are the unstrained crystal's, and the bare levels the strained film's.", "bare_work_function_eV": 4.52}, "fit": "4 cells of YSi₂(001) on 3 of MnIr(112), with [010] along [1-10], in 61.1 Å² and 102 atoms; the film is strained by +0.1% and −2.4% in the plane and +1.8% along its normal", "values": {"work_of_separation_J_per_m2": 4.22, "shortest_distance_across_A": 2.3, "contact_potential_eV": 0.19}, "standard_errors": {}, "definitions": {"work_of_separation_J_per_m2": "The energy to part the interface into two relaxed slabs, with the film still strained.", "shortest_distance_across_A": "The shortest distance between an atom of the substrate and one of the film.", "contact_potential_eV": "The film's work function less the substrate's, on the bare faces that join."}, "search": ["the learned potential PET-MAD, with D3's dispersion, relaxed 32 placings, and has a work of separation of 4.32 J/m² for this one", "MnIr ends, before relaxing and in one cell of its face, in MnIr, MnIr at 1.3 Å, MnIr at 2.6 Å", "YSi₂ ends, before relaxing and in one cell of its face, in Si, Y at 1.2 Å, Si at 2.4 Å", "MnIr's (112) is (101) on the fcc-like axes that are often used for it", "the potential has no spin, and was given V in place of Mn", "in the search, magnetic MnIr kept its bulk's structure throughout"], "other_endings": [], "bonding": "shortest distance across 2.30 Å (Si–Ir, the film's atom first); contacts within 1.17 times their covalent radii and 0.7 Å of both atoms' shortest: Si–Ir 16.4 per nm² at 2.30–2.55 Å, Si–Mn 13.1 per nm² at 2.57–2.80 Å, Y–Ir 3.3 per nm² at 2.89–3.00 Å, Y–Mn 3.3 per nm² at 2.99–3.02 Å", "magnetism": ["bulk MnIr is antiferromagnetic, with 3.4 µB on Mn, which came lowest from 6 collinear starts in VASP's r²SCAN before it was relaxed, by 252 meV for each magnetic atom; longer and non-collinear orders weren't tried, and the real crystal's may differ", "in our DFT code's spheres, which differ from VASP's, its magnetic atoms nearest the interface have 3.6 to 3.9 µB on Mn, against 4.0 µB on Mn at the bare face; inside the slab they have 3.3 to 3.4 µB on Mn", "MnIr's cells are counted as magnetic ones, and its slab's moments needn't cancel", "with spins started as in the bulk, the joined cell has 12.5 µB, and its parts 11.3"], "moments_of_the_structures_atoms_bohr_magnetons": [3.98, -0.01, -3.58, 0.03, 3.38, -0.01, -3.41, -0.03, 3.34, -0.04, -3.47, -0.03, 3.49, 0.05, -3.45, 0.07, 3.86, 0.07, 3.98, -0.01, -3.58, 0.03, 3.38, -0.01, -3.4, -0.01, 3.33, -0.03, -3.39, -0.01, 3.45, 0.04, -3.5, 0.12, 3.56, 0.05, 3.98, 0.0, -3.58, 0.04, 3.38, -0.01, -3.41, -0.02, 3.37, -0.03, -3.42, -0.01, 3.47, -0.02, -3.63, 0.06, 3.81, 0.03, 0.0, 0.0, 0.0, 0.0, -0.0, 0.0, -0.0, 0.0, 0.0, 0.0, 0.01, -0.01, 0.0, 0.0, 0.0, 0.0, -0.01, 0.0, 0.0, 0.02, 0.0, -0.0, 0.02, -0.05, 0.0, -0.0, 0.0, -0.0, 0.01, -0.0, -0.0, -0.0, -0.01, -0.0, 0.01, -0.05, -0.0, 0.0, -0.0, -0.0, 0.0, -0.0, -0.01, 0.0, 0.0, -0.0, 0.01, 0.0], "structure": {"cell_A": [[3.858, 0.0, 0.0], [0.0, 15.828, 0.0], [0.0, 0.0, 38.4]], "symbols": "Mn Ir Mn Ir Mn Ir Mn Ir Mn Ir Mn Ir Mn Ir Mn Ir Mn Ir Mn Ir Mn Ir Mn Ir Mn Ir Mn Ir Mn Ir Mn Ir Mn Ir Mn Ir Mn Ir Mn Ir Mn Ir Mn Ir Mn Ir Mn Ir Mn Ir Mn Ir Mn Ir Si Y Si Si Y Si Si Y Si Si Y Si Si Y Si Si Y Si Si Y Si Si Y Si Si Y Si Si Y Si Si Y Si Si Y Si Si Y Si Si Y Si Si Y Si Si Y Si", "substrate_atoms": 54, "positions_from_the_learned_potential_A": [[0.0, 4.54, 6.64], [0.0, 1.9, 6.64], [1.93, 0.68, 7.96], [1.93, 3.31, 7.96], [0.0, 2.09, 9.27], [0.0, 4.72, 9.27], [1.93, 3.5, 10.59], [1.93, 0.86, 10.59], [0.0, 4.91, 11.9], [0.0, 2.27, 11.9], [1.93, 1.04, 13.22], [1.93, 3.68, 13.22], [0.0, 2.45, 14.54], [0.0, 5.09, 14.54], [1.93, 3.86, 15.85], [1.93, 1.23, 15.85], [0.0, 0.0, 17.17], [0.0, 2.64, 17.17], [0.0, 9.82, 6.64], [0.0, 7.18, 6.64], [1.93, 5.95, 7.96], [1.93, 8.59, 7.96], [0.0, 7.36, 9.27], [0.0, 10.0, 9.27], [1.93, 8.77, 10.59], [1.93, 6.14, 10.59], [0.0, 10.18, 11.9], [0.0, 7.55, 11.9], [1.93, 6.32, 13.22], [1.93, 8.96, 13.22], [0.0, 7.73, 14.54], [0.0, 10.37, 14.54], [1.93, 9.14, 15.85], [1.93, 6.5, 15.85], [0.0, 5.28, 17.17], [0.0, 7.91, 17.17], [0.0, 15.09, 6.64], [0.0, 12.45, 6.64], [1.93, 11.23, 7.96], [1.93, 13.86, 7.96], [0.0, 12.64, 9.27], [0.0, 15.28, 9.27], [1.93, 14.05, 10.59], [1.93, 11.41, 10.59], [0.0, 15.46, 11.9], [0.0, 12.82, 11.9], [1.93, 11.59, 13.22], [1.93, 14.23, 13.22], [0.0, 13.01, 14.54], [0.0, 15.64, 14.54], [1.93, 14.42, 15.85], [1.93, 11.78, 15.85], [0.0, 10.55, 17.17], [0.0, 13.19, 17.17], [0.0, 8.58, 31.76], [1.93, 6.6, 30.66], [0.0, 8.58, 29.46], [0.0, 6.6, 28.21], [1.93, 8.58, 27.0], [3.86, 6.6, 25.89], [1.93, 6.61, 24.56], [3.86, 8.58, 23.36], [1.93, 6.59, 22.18], [1.93, 8.58, 20.87], [3.86, 6.57, 19.9], [1.93, 4.24, 18.39], [0.0, 4.62, 31.76], [1.93, 2.64, 30.66], [0.0, 4.62, 29.46], [0.0, 2.64, 28.21], [1.93, 4.63, 27.0], [3.86, 2.65, 25.89], [1.93, 2.65, 24.56], [3.86, 4.63, 23.39], [1.93, 2.64, 22.23], [1.93, 4.59, 20.87], [3.86, 2.6, 20.03], [1.93, 0.94, 18.37], [0.0, 0.66, 31.76], [1.93, 14.52, 30.66], [0.0, 0.67, 29.46], [0.0, 14.52, 28.21], [1.93, 0.67, 27.0], [3.86, 14.52, 25.89], [1.93, 14.52, 24.56], [3.86, 0.66, 23.42], [1.93, 14.52, 22.21], [1.92, 0.65, 20.92], [3.86, 14.53, 19.88], [1.93, 12.33, 18.28], [0.0, 12.53, 31.76], [1.93, 10.56, 30.66], [0.0, 12.54, 29.46], [0.0, 10.56, 28.21], [1.93, 12.54, 27.0], [3.86, 10.56, 25.89], [1.93, 10.56, 24.56], [3.86, 12.54, 23.39], [1.93, 10.57, 22.21], [1.93, 12.56, 20.88], [3.86, 10.59, 20.04], [1.93, 8.74, 18.39]], "relaxed_positions_A": [[0.0, 4.54, 6.64], [0.0, 1.9, 6.64], [1.93, 0.68, 7.96], [1.93, 3.31, 7.96], [0.0, 2.09, 9.27], [0.0, 4.72, 9.27], [1.93, 3.5, 10.59], [1.93, 0.86, 10.59], [0.0, 4.91, 11.9], [0.0, 2.27, 11.9], [1.93, 1.04, 13.22], [1.93, 3.68, 13.21], [0.0, 2.46, 14.56], [0.0, 5.1, 14.52], [1.93, 3.9, 15.8], [1.93, 1.23, 15.87], [0.0, -0.04, 17.23], [0.0, 2.74, 17.35], [0.0, 9.82, 6.64], [0.0, 7.18, 6.64], [1.93, 5.95, 7.96], [1.93, 8.59, 7.96], [0.0, 7.36, 9.27], [0.0, 10.0, 9.27], [1.93, 8.77, 10.59], [1.93, 6.14, 10.59], [0.0, 10.18, 11.9], [0.0, 7.55, 11.9], [1.93, 6.34, 13.25], [1.93, 8.96, 13.21], [0.0, 7.74, 14.57], [0.0, 10.37, 14.53], [1.93, 9.13, 15.83], [1.93, 6.53, 15.87], [0.0, 5.33, 17.1], [0.0, 7.9, 17.35], [0.0, 15.09, 6.64], [0.0, 12.45, 6.64], [1.93, 11.23, 7.96], [1.93, 13.86, 7.96], [0.0, 12.64, 9.27], [0.0, 15.28, 9.27], [1.93, 14.05, 10.59], [1.93, 11.41, 10.59], [0.0, 15.46, 11.9], [0.0, 12.82, 11.9], [1.93, 11.6, 13.21], [1.93, 14.23, 13.24], [0.0, 13.02, 14.57], [0.0, 15.65, 14.58], [1.93, 14.41, 15.93], [1.93, 11.76, 15.85], [0.0, 10.53, 17.12], [0.0, 13.15, 17.36], [0.01, 8.09, 31.99], [1.94, 6.12, 30.89], [0.01, 8.1, 29.7], [0.01, 6.12, 28.44], [1.93, 8.1, 27.23], [3.86, 6.12, 26.12], [1.93, 6.12, 24.79], [3.86, 8.09, 23.53], [1.93, 6.09, 22.34], [1.93, 8.1, 21.0], [3.86, 6.15, 20.01], [1.93, 4.07, 18.36], [0.01, 4.14, 31.99], [1.94, 2.16, 30.89], [0.01, 4.14, 29.7], [0.01, 2.16, 28.44], [1.93, 4.14, 27.23], [3.86, 2.16, 26.12], [1.93, 2.17, 24.79], [3.86, 4.16, 23.59], [1.93, 2.2, 22.44], [1.93, 4.15, 20.99], [3.86, 2.12, 20.28], [1.93, 1.48, 18.19], [0.01, 0.18, 31.99], [1.94, 14.03, 30.89], [0.01, 0.18, 29.7], [0.01, 14.03, 28.44], [1.93, 0.19, 27.23], [3.86, 14.04, 26.12], [1.93, 14.04, 24.79], [3.86, 0.18, 23.63], [1.93, 14.02, 22.43], [1.93, 0.17, 21.17], [3.86, 14.05, 20.11], [1.93, 12.2, 18.27], [0.01, 12.05, 31.99], [1.94, 10.08, 30.89], [0.01, 12.05, 29.7], [0.01, 10.08, 28.44], [1.93, 12.06, 27.23], [3.86, 10.08, 26.12], [1.93, 10.08, 24.79], [3.86, 12.04, 23.58], [1.93, 10.07, 22.35], [1.93, 12.08, 21.07], [3.86, 10.12, 20.08], [1.93, 8.42, 18.49]], "largest_force_eV_per_A": 0.055}, "notes_on_the_results": {"warnings": ["The joined cell has rearranged, moving an atom of Si in YSi₂ by 1.4 Å, and another search could end elsewhere."]}, "run_times": ["structure search with the learned potential PET-MAD and D3 (102 atoms): 136 s on 16 vCPUs (AMD EPYC).", "r²SCAN+rVV10 relaxation of a slab in our DFT code, 4 runs (48 to 102 atoms): 50 to 2,435 s each on 16 vCPUs (AMD EPYC, Intel Xeon).", "r²SCAN+rVV10 single point of a slab in our DFT code (102 atoms): 157 s on 60 vCPUs (Intel Xeon).", "r²SCAN+rVV10 single point of a slab in our DFT code, 2 runs (48 to 54 atoms): 20 to 44 s each on 16 vCPUs (AMD EPYC)."]}